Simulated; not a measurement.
{"material": "amorphous SiO₂/largely crystalline HfO₂ with an oxide layer of 75% Nd and 25% Sm", "family": "dipole layers between amorphous silica and largely crystalline hafnia", "design": {"dopant": "Sm", "codopant": "Nd", "share": 75}, "added_cations_1e14_per_cm2": {"Nd": 5.44, "Sm": 1.81}, "method": "Learned potentials made this structure. NEP89 quenched the two films, and PET-MAD relaxed them, and then, with every mass set to 25 u, melted the middle of the stack at 5000 K, held it at 3200 K for 4.5 ps, cooled it to 1400 K in 9 ps and then to 100 K, and relaxed it. r²SCAN in our DFT code at 500 eV (PAW, Γ point, dipole correction) then relaxed it for up to 12 steps, towards 0.12 eV/Å. Atoms tagged 0 stayed where the potentials put them, and those tagged 2 moved as one body. The undoped stacks' and crystalline oxides' values were calculated beforehand in our DFT code, with the same PAW files. A threshold shift is the vacuum step of a blank, which is the same stack with a layer of HfO₂, less this stack's. The learned potential is poor for open 4f shells, so it melted La in place of Nd, and only the DFT relaxation tells the two apart. There Nd is trivalent, with its 4f electrons held in the core, so their levels are left out of the gap. The learned potential is poor for open 4f shells, so it melted Y in place of Sm, and only the DFT relaxation tells the two apart. There Sm is trivalent, with its 4f electrons held in the core, so their levels are left out of the gap.", "check_against_measurements": "This method missed its check: for six elements, differences between mean shifts were 0.32 V off, where 0.25 was allowed and predicting no change gives 0.44. That supports a large change's direction, and not its size. The other quantities are unchecked. No measured shift was compared for Nd. No measured shift was compared for Sm.", "limits": "There is no silicon channel, gate metal or fixed charge, and the layer was put at the interface by hand. The potentials have no explicit long-range electrostatics. PET-MAD's energies favour large dipoles more than r²SCAN's do, so it probably exaggerates differences between layers. The slab's free faces can set its gap. The melt's height is fixed by an assumed volume for each oxide, which the added thickness mostly repeats.", "note": "This is one small glass. Its step scatters from glass to glass by 0.6 to 1.2 V, depending on the layer, so only the mean of many is a prediction. A state's shares are as our DFT code divides it among the atoms, and another division would give other shares.", "caution": "Some of these results are doubtful; see the notes after them.", "zero_of_the_shifts": "The blank only adds HfO₂ to HfO₂, which should shift nothing, yet its vacuum step lies 0.26 ± 0.05 V from that of the stack with no layer, for an unknown cause. So the zero of these shifts is unsure by about that much, and those from the blank were mostly more negative than the measured ones.", "threshold_shift_of_all_cells_V": {"mean": -0.48, "standard_error": 0.07, "cells": 128, "mean_from_the_stack_with_no_layer": -0.215}, "r2SCAN": {"vacuum_step_hafnia_less_silica_eV": -0.819, "slab_gap_eV": 4.379, "highest_filled_state_shares": {"O": 0.94, "Si": 0.01, "Hf": 0.01, "Nd": 0.04, "Sm": 0.0}, "lowest_empty_state_shares": {"O": 0.4, "Si": 0.0, "Hf": 0.59, "Nd": 0.01, "Sm": 0.0}, "threshold_shift_V": -0.752, "largest_force_left_eV_per_angstrom": 5.635, "dopants": {"Nd": {"effective_coordination_number": 5.11, "oxygen_bond_angstrom": 2.343, "share_of_its_oxygens_on_Si": 0.38, "share_of_its_oxygens_on_Hf": 0.62}, "Sm": {"effective_coordination_number": 5.89, "oxygen_bond_angstrom": 2.308, "share_of_its_oxygens_on_Si": 0.18, "share_of_its_oxygens_on_Hf": 0.82}}, "Si_O_Si_bridges": 45, "oxygens_on_one_Si": 7, "O_O_bonds": 0}, "structure_from_the_learned_potentials": {"cell_angstrom": [10.5, 10.5, 30.0], "elements": "O Si Si O O Si Si O O Si O O O O O O Si Si O O O O O Si O O O O O Si O O Si Si Si O O O O O Si O Si O O Si O Si O O O O O O Si Si Si O Si O Si O O O O O Si Si Si O O O O O O O Hf O O Hf Hf O Hf O Hf O O Hf O O O Hf O O Hf O Hf O O Hf O O O O Hf O O O Hf Hf O O O Hf O Hf O Hf O O O Hf O Hf O Hf O O O Hf O O Hf O O Hf O Hf O O O Hf O O O O O O Nd O O O Nd O O Nd Sm O Nd Nd O Sm Nd O", "tags": "01110110100100100000110011110000010110001101001101000110001101001101100012212112121121211212222111121122221221122221211121122112121112212211212211111111111111111111", "positions_angstrom": [[3.617, 1.126, 7.632], [1.495, 2.133, 10.979], [7.98, 0.573, 12.249], [8.28, 0.821, 10.663], [2.63, 7.328, 5.806], [6.976, 5.582, 11.856], [3.1, 2.168, 13.401], [6.095, 4.151, 6.043], [9.393, 8.055, 13.811], [1.507, 3.139, 6.428], [9.418, 0.23, 6.26], [2.127, 8.244, 10.348], [2.141, 4.634, 6.19], [0.182, 6.115, 6.252], [6.087, 2.764, 10.366], [10.441, 2.784, 6.096], [6.279, 2.517, 6.233], [1.749, 6.162, 6.582], [7.219, 9.412, 7.111], [8.988, 1.961, 8.182], [1.765, 1.678, 12.518], [9.05, 1.144, 13.285], [2.459, 2.173, 5.532], [8.832, 9.543, 7.212], [6.596, 1.43, 12.57], [4.555, 8.115, 11.385], [8.906, 7.771, 11.115], [0.865, 5.024, 13.347], [9.32, 8.074, 6.816], [2.61, 7.685, 8.901], [4.846, 8.746, 6.573], [6.202, 2.205, 7.832], [6.778, 5.261, 7.033], [8.342, 8.04, 12.653], [9.443, 6.507, 7.188], [0.162, 1.506, 10.267], [3.466, 0.89, 14.391], [1.699, 2.822, 8.023], [9.465, 6.393, 8.819], [7.808, 2.2, 5.781], [1.447, 5.234, 11.88], [6.005, 6.076, 10.665], [3.26, 8.761, 6.349], [0.402, 6.045, 10.939], [5.09, 1.649, 5.516], [9.194, 1.832, 6.558], [2.753, 1.633, 10.094], [2.912, 7.808, 11.733], [9.324, 9.931, 8.711], [8.44, 5.232, 11.152], [3.969, 6.852, 9.215], [2.619, 8.9, 7.827], [6.53, 4.688, 8.533], [2.75, 8.679, 13.033], [5.818, 2.73, 11.947], [3.077, 2.262, 8.66], [6.088, 8.315, 7.479], [6.265, 6.781, 6.988], [9.435, 6.39, 10.438], [1.468, 3.769, 11.083], [3.602, 1.123, 6.002], [4.304, 2.372, 12.307], [8.343, 5.433, 6.689], [1.749, 6.509, 8.189], [7.152, 6.878, 12.824], [7.514, 9.504, 12.524], [5.746, 3.326, 8.91], [9.346, 0.929, 9.435], [5.209, 7.339, 10.105], [5.972, 8.356, 9.111], [3.092, 10.142, 5.499], [4.138, 3.494, 8.76], [6.703, 9.596, 20.832], [0.281, 7.898, 22.478], [0.329, 9.649, 24.432], [9.536, 9.679, 20.373], [1.695, 9.648, 22.958], [1.403, 6.197, 20.736], [6.475, 7.746, 18.728], [6.944, 2.641, 22.976], [7.885, 6.106, 19.048], [5.533, 0.896, 22.487], [2.521, 0.676, 16.228], [6.624, 1.116, 18.743], [9.536, 4.392, 24.068], [4.322, 2.424, 20.214], [8.388, 9.645, 24.498], [8.019, 2.674, 18.898], [10.351, 3.189, 15.305], [8.055, 4.391, 22.689], [1.219, 4.493, 18.693], [6.944, 6.142, 22.976], [3.131, 9.646, 24.492], [8.39, 6.145, 24.498], [1.695, 2.647, 22.955], [9.234, 7.615, 18.62], [5.406, 8.044, 20.395], [3.852, 7.599, 19.168], [10.488, 5.776, 16.225], [6.947, 9.643, 22.971], [7.543, 6.04, 16.958], [2.493, 2.55, 16.805], [5.574, 2.641, 24.448], [5.528, 4.391, 22.49], [1.694, 6.148, 22.957], [2.81, 7.898, 22.673], [9.427, 1.121, 18.484], [8.058, 7.893, 22.684], [9.534, 7.894, 24.067], [5.396, 4.216, 20.405], [3.034, 5.941, 16.854], [5.53, 7.887, 22.489], [8.389, 2.641, 24.501], [9.536, 0.894, 24.066], [5.575, 6.14, 24.448], [8.832, 4.619, 16.258], [0.278, 4.396, 22.476], [5.586, 0.913, 20.407], [1.669, 0.757, 18.84], [9.416, 2.663, 20.452], [0.331, 2.647, 24.433], [2.658, 9.462, 19.11], [6.781, 2.633, 20.875], [4.277, 4.395, 24.07], [5.573, 9.644, 24.439], [10.477, 4.426, 20.329], [9.284, 6.118, 20.641], [2.812, 0.895, 22.671], [1.392, 2.69, 20.807], [4.277, 7.894, 24.07], [6.406, 6.164, 20.778], [1.497, 9.554, 20.832], [0.112, 0.921, 20.245], [2.808, 4.4, 22.674], [0.33, 6.145, 24.434], [10.475, 7.863, 20.31], [0.283, 0.901, 22.476], [4.278, 0.894, 24.068], [9.136, 4.495, 18.627], [8.52, 9.524, 16.351], [8.061, 0.894, 22.681], [2.405, 6.152, 18.752], [3.132, 2.646, 24.484], [3.132, 6.148, 24.489], [4.262, 9.863, 20.259], [0.823, 10.31, 15.928], [5.251, 8.322, 15.157], [8.241, 4.654, 14.401], [5.28, 6.936, 16.791], [6.612, 4.337, 18.883], [1.302, 7.966, 18.647], [8.061, 2.812, 16.856], [8.003, 9.646, 18.56], [2.943, 3.515, 14.171], [2.778, 6.174, 11.877], [9.552, 3.556, 13.143], [1.698, 4.434, 15.658], [3.791, 4.865, 19.465], [4.89, 9.521, 13.521], [9.339, 1.095, 15.854], [6.39, 4.179, 12.462], [2.618, 2.836, 18.984], [10.201, 8.042, 16.0], [3.528, 9.937, 17.327]]}, "structure_after_r2SCAN": {"cell_angstrom": [10.5, 10.5, 30.0], "elements": "O Si Si O O Si Si O O Si O O O O O O Si Si O O O O O Si O O O O O Si O O Si Si Si O O O O O Si O Si O O Si O Si O O O O O O Si Si Si O Si O Si O O O O O Si Si Si O O O O O O O Hf O O Hf Hf O Hf O Hf O O Hf O O O Hf O O Hf O Hf O O Hf O O O O Hf O O O Hf Hf O O O Hf O Hf O Hf O O O Hf O Hf O Hf O O O Hf O O Hf O O Hf O Hf O O O Hf O O O O O O Nd O O O Nd O O Nd Sm O Nd Nd O Sm Nd O", "tags": "01110110100100100000110011110000010110001101001101000110001101001101100012212112121121211212222111121122221221122221211121122112121112212211212211111111111111111111", "positions_angstrom": [[3.617, 1.126, 7.632], [1.402, 2.269, 10.852], [7.735, 0.668, 12.133], [8.102, 0.878, 10.561], [2.63, 7.328, 5.806], [6.986, 5.582, 12.242], [3.009, 2.38, 13.262], [6.095, 4.151, 6.043], [9.31, 8.171, 13.576], [1.507, 3.139, 6.428], [9.418, 0.23, 6.26], [2.076, 8.281, 10.302], [2.141, 4.634, 6.19], [0.182, 6.115, 6.252], [6.118, 2.757, 10.34], [10.441, 2.784, 6.096], [6.279, 2.517, 6.233], [1.749, 6.162, 6.582], [7.219, 9.412, 7.111], [8.988, 1.961, 8.182], [1.551, 2.036, 12.463], [8.836, 1.273, 13.1], [2.459, 2.173, 5.532], [8.832, 9.543, 7.212], [6.299, 1.439, 12.493], [4.489, 8.141, 11.348], [8.658, 7.849, 10.981], [0.731, 4.806, 13.05], [9.32, 8.074, 6.816], [2.61, 7.685, 8.901], [4.846, 8.746, 6.573], [6.202, 2.205, 7.832], [6.778, 5.261, 7.033], [8.158, 8.177, 12.527], [9.443, 6.507, 7.188], [0.007, 1.599, 10.31], [3.399, 0.956, 14.002], [1.699, 2.822, 8.023], [9.465, 6.393, 8.819], [7.808, 2.2, 5.781], [1.356, 5.29, 11.655], [6.092, 6.13, 10.835], [3.26, 8.761, 6.349], [0.27, 6.229, 10.931], [5.09, 1.649, 5.516], [9.194, 1.832, 6.558], [2.631, 1.586, 10.046], [2.848, 7.857, 11.689], [9.324, 9.931, 8.711], [8.36, 5.282, 11.2], [3.969, 6.852, 9.215], [2.619, 8.9, 7.827], [6.53, 4.688, 8.533], [2.656, 8.777, 12.945], [5.603, 2.804, 11.86], [3.077, 2.262, 8.66], [6.088, 8.315, 7.479], [6.265, 6.781, 6.988], [9.271, 6.459, 10.428], [1.416, 3.909, 10.71], [3.602, 1.123, 6.002], [4.04, 2.537, 12.018], [8.343, 5.433, 6.689], [1.749, 6.509, 8.189], [6.908, 7.16, 12.864], [7.313, 9.62, 12.419], [5.746, 3.326, 8.91], [9.265, 0.929, 9.426], [5.247, 7.291, 10.143], [5.972, 8.356, 9.111], [3.092, 10.142, 5.499], [4.138, 3.494, 8.76], [5.923, 9.568, 20.261], [-0.571, 7.858, 21.939], [-0.523, 9.609, 23.894], [8.656, 9.657, 19.779], [0.843, 9.607, 22.419], [0.57, 6.156, 20.18], [5.687, 7.716, 18.16], [6.092, 2.6, 22.438], [7.117, 6.074, 18.465], [4.681, 0.855, 21.949], [2.125, 0.43, 15.565], [5.834, 1.097, 18.167], [8.684, 4.351, 23.53], [3.541, 2.381, 19.675], [7.536, 9.605, 23.959], [7.205, 2.694, 18.214], [9.593, 3.367, 14.751], [7.203, 4.35, 22.151], [0.458, 4.452, 18.089], [6.092, 6.101, 22.437], [2.279, 9.605, 23.954], [7.538, 6.104, 23.959], [0.843, 2.606, 22.416], [8.422, 7.621, 18.029], [4.633, 8.018, 19.871], [3.028, 7.588, 18.734], [9.74, 5.811, 15.761], [6.095, 9.602, 22.433], [6.742, 5.964, 16.32], [1.462, 2.178, 16.153], [4.722, 2.6, 23.91], [4.676, 4.35, 21.951], [0.842, 6.107, 22.419], [1.958, 7.857, 22.135], [8.603, 1.122, 17.939], [7.207, 7.852, 22.146], [8.682, 7.853, 23.529], [4.622, 4.174, 19.867], [2.28, 6.041, 16.405], [4.678, 7.846, 21.95], [7.537, 2.6, 23.963], [8.684, 0.854, 23.528], [4.723, 6.099, 23.91], [8.081, 4.701, 15.467], [-0.573, 4.356, 21.938], [4.806, 0.874, 19.858], [0.712, 0.671, 18.506], [8.544, 2.691, 19.861], [-0.521, 2.606, 23.895], [1.858, 9.453, 18.713], [5.964, 2.592, 20.333], [3.425, 4.354, 23.531], [4.722, 9.603, 23.9], [9.676, 4.406, 19.745], [8.467, 6.107, 20.066], [1.96, 0.855, 22.133], [0.526, 2.701, 20.268], [3.425, 7.853, 23.531], [5.625, 6.122, 20.228], [0.627, 9.415, 20.352], [-0.813, 0.927, 19.769], [1.956, 4.359, 22.135], [-0.522, 6.104, 23.896], [9.642, 7.87, 19.77], [-0.569, 0.86, 21.937], [3.427, 0.853, 23.53], [8.364, 4.509, 18.043], [8.048, 9.703, 15.881], [7.209, 0.853, 22.143], [1.608, 6.137, 18.284], [2.28, 2.606, 23.946], [2.28, 6.108, 23.951], [3.442, 9.814, 19.904], [0.421, 10.087, 15.39], [4.823, 8.606, 15.144], [7.844, 5.013, 13.425], [4.533, 6.805, 16.335], [5.804, 4.321, 18.296], [0.503, 7.981, 18.094], [7.413, 2.879, 16.193], [7.166, 9.656, 17.953], [2.957, 3.617, 14.214], [2.675, 6.22, 11.83], [9.372, 3.515, 12.581], [1.095, 4.423, 15.321], [3.009, 4.825, 18.963], [4.809, 9.605, 13.306], [9.138, 1.187, 15.626], [5.924, 4.25, 12.424], [1.799, 2.677, 18.406], [9.688, 8.098, 15.829], [2.922, 10.148, 17.142]]}, "notes_on_the_results": {"known_limit": "Where our DFT code holds a lanthanide's 4f shell in the core, it uses pslibrary's PAW files with an added f projector. That projector was set by agreement with VASP, so a repeat in VASP isn't wholly independent. "}, "run_times": ["melt and quench of 2 cells with the learned potential PET-MAD, 64 runs (164 atoms): 2,916 to 4,838 s each on 4 vCPUs (AMD EPYC, Intel Xeon).", "r²SCAN relaxation in our DFT code, 128 runs (164 atoms): 154 to 1,115 s each on 16 vCPUs (AMD EPYC, Intel Xeon).", "HSE06 single point in our DFT code, 4 runs (164 atoms): 474 to 1,267 s each on 16 vCPUs (AMD EPYC, Intel Xeon)."]}